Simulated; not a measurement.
{"step": "ring-C6* → chain-C6*", "abbreviations": {"ring-C6": "a ring of bare carbon atoms, C6", "chain-C6": "a chain of bare carbon atoms, C6"}, "face": "RhAl(110)", "about": "Part of a survey of atoms and small clusters of C, B, Si and P, some with N or O, which a precursor or co-reactant might leave in the thermal atomic layer deposition of RhAl on itself. The slab was cut from the crystal at rev-vdW-DF2's lattice (a = 2.990 Å), and is 6.4 Å thick, with its lowest 50% of atoms held and Al and Rh outermost. In rev-vdW-DF2 it had the lowest surface energy of 8 endings of 5 low-index faces that aren't polar, each in its smallest cell, at chemical potentials midway between those of the film's equilibria with its two neighbouring solids. In rev-vdW-DF2's tests of this slab with Cl, CO and an adatom, a finer k-mesh than the energies' moved an energy of adsorption by up to 0.04 eV (2.3%), a wider cell (where the site was the same) by 0.009 eV (0.5%), and more held layers by 0.06 eV (3.7%), where the percentages are of those energies' mean size.", "method": "Plane-wave PAW DFT in our DFT code. rev-vdW-DF2 made the structures and vibrations, from starts that learned potentials proposed, and r²SCAN+rVV10, optB88-vdW and RPBE are single points on those structures. optB88-vdW is close kin to rev-vdW-DF2, so their agreement shows little, and RPBE has no dispersion, so it binds large fragments too weakly. A star marks what is adsorbed. Each fragment is alone in its cell on a clean face, where a film that grows is crowded and rough. Energies are electronic, with no zero-point energy unless they say so. The slab is Al32Rh32, with its lowest 32 atoms held, in a cell of 1.01 nm² by 22.5 Å, with a dipole correction. Its k-mesh is 2×2 shifted for structures and 3×3 for energies, which are extrapolated from a Gaussian smearing of 0.2 eV. Each energy had a search for lower electronic states. rev-vdW-DF2's also tested for a magnet, and the other methods have spin only where it found one. Wavenumbers are with the slab held still, so by the reduced mass the stretch of a bond to one of its atoms is too low, by up to about half where that atom is much the lighter. Reactants and products are each at their lowest found, and apart, from runs that aren't among those timed here. Atoms count as bonded within 1.22 times the sum of their covalent radii plus 0.1 Å, and hollows of different stacking aren't told apart.", "search": "The learned potential PET-MAD began 18 scans and 40 guesses with the bonds half made, and refined the lowest, which it also tried at 24 other places. Another learned potential climbed from 32 copies of the lowest tops. DFT tried 2 of the lowest paths, and a lower one may exist. Moves between sites and conformers are taken to be faster than the step. One calculator jumped between all these structures, which is the likely cause of any warning on its trajectory's energy.", "known_errors": ["Against 15 barriers of small molecules on Ru, Rh, Ir and NiAl, derived from measurements (three are those of functionals that match molecular beams, one of them RPBE), the mean absolute error was 0.41 eV (46% of the mean size) in rev-vdW-DF2, 0.50 (55%) in r²SCAN+rVV10, 0.35 (39%) in optB88-vdW and 0.16 (18%) in RPBE. On average rev-vdW-DF2 put the 7 from the gas 0.56 eV (77%) too low, the 5 splittings on the surface 0.29 eV (31%) too low and the 3 recombinations 0.28 eV (22%) too high. In rev-vdW-DF2, 29 differences between them of over 0.2 eV (0.87 on average) were 58% off, and 86% had the right sign. So rev-vdW-DF2 missed our pass mark (0.2 eV and 25%, with differences under 50% off and 85% right in sign). RPBE met it. Trends between faces are barely tested. No measured case had a halogen, a precursor or a large ligand, or was on Mo or a silicide.", "No measured case had B, Si, P, a bare cluster or a C–C scission, and the error in an energy of formation grows with each atom.", "A random 162 steps were searched again on PET-MAD alone, about three times as hard and from another seed. In rev-vdW-DF2 its top was over 0.1 eV lower (about 14% of a typical barrier) in 24, and that much higher in 11. Only 10 of the lower ones were converged saddles that lead to the products, and those were at most 0.5 eV lower.", "As a test of the program alone, VASP made r²SCAN+rVV10 single points on the same structures for 1099 steps of smaller fragments without spin. Its barriers differed from our DFT code's by a mean 0.004 eV (0.6% of their mean size), and by at most 0.03."], "outcome": "The top is a saddle that was converged on DFT's forces, with a negative curvature along its mode. DFT relaxations from its two sides gave the structures before and after it. Those could stop at 0.05 eV/Å, so either may be a shelf and no true minimum.", "top_above_the_reactants_eV": {"rev-vdW-DF2": 0.49, "r²SCAN+rVV10": 0.4, "optB88-vdW": 0.49, "RPBE": 0.43, "range": "0.09 eV, 20% of their mean size (0.09 eV without RPBE)"}, "reaction_energy_eV": {"rev-vdW-DF2": -1.38, "r²SCAN+rVV10": -1.64, "optB88-vdW": -1.47, "RPBE": -1.63, "range": "0.26 eV, 17% of their mean size (0.26 eV without RPBE)", "signs": "agree"}, "rates": {"about": "By transition-state theory, at kT/h over the highest in free energy of the top and the two sides, with no tunnelling, diffusion or count of equivalent paths. Where two fragments meet, a constant is per site, and is to be multiplied by both coverages. The adsorbate's atoms vibrate harmonically on a rigid slab, with imaginary modes and those under 50 cm⁻¹ raised to that, which understates the entropy of what is loosely bound.", "°C": [200, 300, 400], "forward": {"rev-vdW-DF2_zero_point_change_to_the_top_eV": -0.05, "rev-vdW-DF2_prefactor_over_the_top_at_300_°C_per_s": "1.4e+13", "log10_rate_constant_per_s": {"rev-vdW-DF2": [8.5, 9.4, 10.0], "r²SCAN+rVV10": [9.4, 10.1, 10.6], "optB88-vdW": [8.4, 9.3, 10.0], "RPBE": [9.1, 9.9, 10.4], "range": [1.0, 0.8, 0.6], "range_without_RPBE": [1.0, 0.8, 0.6]}}, "backward": {"rev-vdW-DF2_zero_point_change_to_the_top_eV": 0.0, "rev-vdW-DF2_prefactor_over_the_top_at_300_°C_per_s": "1.7e+11", "log10_rate_constant_per_s": {"rev-vdW-DF2": [-8.5, -5.1, -2.8], "r²SCAN+rVV10": [-10.4, -6.7, -4.1], "optB88-vdW": [-9.5, -6.0, -3.5], "RPBE": [-10.5, -6.8, -4.2], "range": [2.0, 1.7, 1.4], "range_without_RPBE": [1.9, 1.6, 1.3]}}}, "in_rev-vdW-DF2": {"apart": {"ring-C6*": "C to 1 Al and 1 Rh (×4); C to 2 Al (×2)", "chain-C6*": "C to 1 Al and 2 Rh (×2); C to 2 Rh (×2)"}, "along_the_path": {"before": {"eV_against_the_top_on_the_structures_mesh": -0.46, "parting_C2–C3_Å": 1.49, "bonded": "C to 1 Rh (×2); C to 2 Al and 1 Rh; C to 1 Al and 1 Rh (×2); C to 2 Al"}, "top": {"eV_against_the_top_on_the_structures_mesh": 0.0, "parting_C2–C3_Å": 2.01, "bonded": "C to 1 Al and 1 Rh (×4); C to 2 Al and 1 Rh; C to 2 Al"}, "after": {"eV_against_the_top_on_the_structures_mesh": -0.51, "parting_C2–C3_Å": 2.96, "bonded": "C to 1 Al and 1 Rh (×3); C to 2 Al and 1 Rh; C to 1 Al and 2 Rh; C to 2 Al"}}, "at_the_top": {"bonds_to_the_slab_Å": {"C1–Rh(s)": [2.22], "C1–Al(s)": [2.41], "C2–Al(s)": [2.05, 2.36], "C2–Rh(s)": [2.35], "C3–Rh(s)": [2.0], "C3–Al(s)": [2.14], "C4–Rh(s)": [2.18], "C4–Al(s)": [2.23], "C5–Al(s)": [2.04, 2.46], "C6–Rh(s)": [2.07], "C6–Al(s)": [2.46]}, "own_bonds_Å": {"C1–C2": 1.33, "C3–C4": 1.35, "C4–C5": 1.43, "C1–C6": 1.39, "C5–C6": 1.44}, "bader_charge_e": -2.55, "bader_charges_e": {"C1": -0.3, "C2": -0.7, "C3": -0.45, "C4": -0.35, "C5": -0.57, "C6": -0.19}, "work_function_eV": {"clean": 5.05, "with_it": 5.17}, "d_band_centre_of_the_bonded_atoms_when_clean_eV": -1.61, "largest_move_of_a_slab_atom_Å": 0.28, "wavenumbers_cm-1": "413i 171 226 254 322 360 396 437 480 521 570 596 732 957 999 1150 1366 1509", "structure_Å": "C1 0.00 0.00 1.68; C2 -1.27 -0.33 1.48; C3 -2.21 1.44 1.33; C4 -1.29 2.42 1.54; C5 0.14 2.44 1.65; C6 0.78 1.15 1.64; Al(s) -0.79 1.19 -0.26; Rh(s) 0.15 -1.30 -0.12; Al(s) -2.58 -1.24 0.18; Rh(s) -3.56 1.31 -0.15; Rh(s) -1.91 3.68 -0.13; Al(s) 0.92 3.71 0.26; Rh(s) 1.88 1.05 -0.12"}}, "run_times": ["a search for a fragment's poses with the learned potential PET-MAD (70 atoms): 708 s on 16 vCPUs (Intel Xeon).", "a search for a step's saddles with the learned potential PET-MAD (70 atoms): 463 s on 16 vCPUs (Intel Xeon).", "rev-vdW-DF2 search for a saddle and its ends in our DFT code, with the learned potential PET-MAD choosing the steps (70 atoms): 307 s on 16 vCPUs (AMD EPYC).", "rev-vdW-DF2 relaxation of a slab in our DFT code (64 atoms): 21 s on 16 vCPUs (AMD EPYC).", "rev-vdW-DF2 single point on a slab in our DFT code, with a search for lower electronic states, 3 runs (64 to 70 atoms): 12 to 169 s each on 16 vCPUs (AMD EPYC).", "r²SCAN+rVV10 single point on a slab in our DFT code, with a search for lower electronic states, 2 runs (64 to 70 atoms): 55 to 234 s each on 16 vCPUs (AMD EPYC).", "optB88-vdW single point on a slab in our DFT code, with a search for lower electronic states, 2 runs (64 to 70 atoms): 19 to 97 s each on 16 vCPUs (AMD EPYC, Intel Xeon).", "RPBE single point on a slab in our DFT code, with a search for lower electronic states, 2 runs (64 to 70 atoms): 16 to 24 s each on 16 vCPUs (AMD EPYC).", "searches for saddles and their ends with a learned potential, and not DFT (70 atoms): 4 s on one shared H100.", "rev-vdW-DF2 force constants of an adsorbate by finite differences in our DFT code (70 atoms): 375 s on 16 vCPUs (AMD EPYC)."]}